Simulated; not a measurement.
{"formula": "Ba4Ga2O7", "space_group": "P2_1/c", "property": "point defect", "of": {"defect": "Cl on O's site", "site": ["O", "4e", 0.0064, 0.6559, 0.1816]}, "method": {"name": "DD-RSH-CAM supercell at one k-point, with the atoms held where r²SCAN left them after a search in PBEsol, and corrected for its size", "program": "VASP 6.6.1, with our DFT code for the band gap and the permittivities, and pydefect 0.10.1 for the correction", "known_error": "Seventeen donors' levels were 0.19 eV from measured ones on average, but the six deeper than 0.1 eV were 0.4 off and the worst 1.7."}, "notes": ["VASP then ran DD-RSH-CAM on four of the defect's structures and on the perfect cell, with the atoms held. Those are the states that were stable in r²SCAN or might become so, and the hybrid hasn't tested any other charge. The valence-band top is the perfect cell's highest level, moved by r²SCAN's step from its k-point to the true top, and the gap of 6.6 eV is DD-RSH-CAM's by our DFT code. DD-RSH-CAM's share of exact exchange falls from 100% at short range to 27% at long range, which is the inverse of the crystal's electronic permittivity, and is half way between at 0.4 Å.", "Only the nearest neighbours are listed, so longer bonds may be left out.", "In our tests on nine oxides of Zn, Cd or main-group metals, DD-RSH-CAM's gap was always wider than the measured one, by 0.7 eV on average. So this gap may be too wide, and levels may lie nearer one edge or both than is given.", "The remaining notes are on the crystal's structure and ground state.", "The gap in r²SCAN is typically 20 to 30% too narrow, by our tests."], "caution": "Some of these results are doubtful; see the notes after them.", "structure": {"cell": {"a": 17.72, "b": 10.683, "c": 7.293, "beta": 98.77}, "sites": [["Ba", "4e", 0.0773, 0.0841, 0.6754], ["Ba", "4e", 0.0964, 0.7144, 0.5066], ["Ba", "4e", 0.2452, 0.2142, 0.9566], ["Ba", "4e", 0.2503, 0.5452, 0.7945], ["Ba", "4e", 0.4043, 0.7365, 0.5486], ["Ba", "4e", 0.4194, 0.1044, 0.6696], ["Ga", "4e", 0.0661, 0.0737, 0.2036], ["Ga", "4e", 0.2652, 0.5599, 0.299], ["Ga", "4e", 0.4106, 0.071, 0.187], ["O", "2a", 0, 0, 0], ["O", "4e", 0.0064, 0.6559, 0.1816], ["O", "4e", 0.1001, 0.5682, 0.8381], ["O", "4e", 0.1418, 0.1848, 0.1793], ["O", "4e", 0.1827, 0.5344, 0.4186], ["O", "4e", 0.2609, 0.0613, 0.6176], ["O", "4e", 0.2842, 0.7196, 0.2319], ["O", "4e", 0.3445, 0.1773, 0.2837], ["O", "4e", 0.3524, 0.0023, 0.9682], ["O", "4e", 0.4254, 0.5638, 0.8481], ["O", "4e", 0.4946, 0.1603, 0.1497]], "relaxed_in": "r²SCAN", "starting_structure": "a measured one from the Crystallography Open Database"}, "values": {"host_band_gap_eV": 6.56, "stable_charges": [1, -1], "transition_levels": [{"charges": "+1/-1", "above_valence_band_eV": 5.24, "below_conduction_band_eV": 1.33}]}, "ground_state": {"method": "r²SCAN", "program": "our DFT code", "energy_above_hull_meV_per_atom": 0, "magnetic_order": "none"}, "notes_on_the_results": {"notes": ["Charges from +1 to −1 were calculated, in a supercell of 156 atoms whose images lie 12.9 Å apart. There, at one mean-value k-point, away from Γ, VASP relaxed twelve defect structures with PBEsol, and then, with r²SCAN, the best at each charge that the defect held. A relaxation stops, often at its first step in the second functional, once it is predicted to gain under 4 meV more in the first or 8 meV in the second, and that gain is counted. One that runs out of steps may have up to 50 meV left. The size correction (after Kumagai and Oba) uses a static permittivity taken as 22 to 23 by axis. In our DFT code's perturbation theory with r²SCAN a polar vibration is too near zero in frequency to fix the permittivity, and that vibration is taken as real and very soft. Of three sites it is on the one that is lowest at a charge of +1, by 0.19 and 0.76 eV in PBEsol. Its other charges were started only there, and on another site its levels may differ. Of the eleven sites that O has, only three were calculated.", "As the Fermi level rises through the gap, the defect's charge goes from +1 to −1. (+1/−1) lies 5.24 eV above the valence-band top and 1.33 eV below the conduction-band bottom. It takes more than one electron at once (negative U), and there the charge 0 lies 0.49 eV higher.", "Counting from the valence-band top, the study from r²SCAN's energies, in HSE06's gap of 5.0 eV, has (+1/0) at 4.25 eV; (0/−1) at 4.39 eV. That puts (+1/0) 0.80 eV and (0/−1) 0.65 eV below HSE06's conduction-band bottom. That study's energy at a charge of 0 isn't plain r²SCAN's, whose self-interaction tends to spread a carrier. The trapped electron's energy is taken from its orbital, as calculated in the same structure without that carrier. Not all of that study's levels are settled.", "At a charge of +1, it has 1 Ga at 2.76 Å, 3 O at 2.91 to 3.34 Å and 5 Ba at 2.95 to 3.21 Å, where O had 1 Ga at 1.86 Å, 5 Ba at 2.59 to 3.39 Å and 3 O at 2.87 to 3.04 Å, and lies 0.3 Å off the site, and one Ga atom has moved 0.9 Å away from the defect's site. At a charge of −1, it has 2 Ga at 2.68 to 3.41 Å, 5 Ba at 2.86 to 3.56 Å and 2 O at 3.10 to 3.26 Å, where O had 1 Ga at 1.86 Å, 4 Ba at 2.59 to 2.90 Å and 1 O at 2.97 Å, and lies 0.6 Å off the site, and one O atom has moved 1.0 Å off its site.", "With self-interaction taken out, the study in r²SCAN traps an electron 0.80 eV from the conduction-band bottom, at a charge of 0. Methods can differ by half an eV or more on such a carrier, even on one structure."]}, "run_times": {"this_property": ["Our DFT code, r²SCAN DFPT permittivity and Born charges with their ground state (78 atoms, 12 k-points, further k-points of its own for the field's response): 2.6 min on 16 vCPUs (Intel Xeon).", "Our DFT code, RPA@r²SCAN dielectric matrix at one q-point with its ground state (78 atoms, 2 k-points, 5,693 empty bands, 100 eV screening cutoff): 30 min on 16 vCPUs (AMD EPYC).", "Our DFT code, DD-RSH-CAM single point (78 atoms, 4 k-points): 13 min on 32 vCPUs (AMD EPYC).", "Our DFT code, DD-RSH-CAM's screened stand-in single point with band energies (78 atoms, 4 k-points, bands at 1 k-point): 16 min on 32 vCPUs (AMD EPYC).", "Our DFT code, r²SCAN single point (78 atoms, 12 k-points): 63 s on 4 vCPUs (Intel Xeon 6975P-C).", "Our DFT code, HSE06 single point with band energies (78 atoms, 4 k-points, bands at 1 k-point): 11 min on 32 vCPUs (AMD EPYC).", "Our DFT code, r²SCAN single point with band energies (78 atoms, 16 k-points, bands at 4 k-points): 1.9 min on 16 vCPUs (Intel Xeon).", "Our DFT code, r²SCAN DFPT Γ-point phonons, permittivity and Born charges with their ground state (78 atoms, 12 k-points, further k-points of its own for the field's response): 18 min on 16 vCPUs (AMD EPYC).", "pydefect, finite-size charge corrections, 21 runs: 2 to 10 s each on 4 vCPUs, summing to 71 s.", "Its runs, timed or not, include those on the perfect crystal, and the semilocal search for the defect's structures."]}}